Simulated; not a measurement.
{"material": "amorphous Sb₂₄Ge₁₄Te₆₂", "nominal_atomic_percent": {"Ge": 14.0, "Sb": 24.0, "Te": 62.0}, "how_its_cells_were_made": "A learned potential (a NEP) cooled 6 melts of about 100 atoms (starting temperature 1200 K) at 0.7 to 6.3 K/ps, under 0.3 GPa, and another, PET-MAD, annealed them. VASP, in r²SCAN+rVV10 without spin, then relaxed each glass's atoms and volume at 0 K. The melts were cooled under a load, which was chosen to bring six trial glasses near their measured densities. So fast a quench leaves more disorder than a real glass has, and the composition may really crystallise or unmix.", "cells": 6, "density": {"method": "The volume that VASP's r²SCAN+rVV10 gave after the learned potential's quench.", "known_error": "It was about 4% under the measured density in 32 chalcogenide glasses and films.", "g_per_cm3": 5.72}, "thermal_conductivity": {"method": "Calculated by the harmonic theory of Allen and Feldman, in r²SCAN+rVV10 without spin, by our plane-wave PAW DFT code. That relaxed each cell's atoms again at its volume, to 0.003 eV/Å, and found its force constants by perturbation theory, at 300 eV and Γ. They were interpolated to 4×4×4 wavevectors, with the long-ranged forces of the Born charges. Those forces are left out in cells 1, 3, 5 and 6, where the filled and empty levels at that k-point, which may be a defect's, lie within 0.5 eV, and the levels there are smeared by 0.05 eV. A mode's diffusivity sums its couplings to the others by the heat flux, and we gave that sum's delta function a Gaussian's standard deviation of 0.27 to 0.28 meV, which is four spacings of the lower half of the modes. The modes have Bose–Einstein statistics, and the structure is frozen at every temperature. Anharmonicity, the long free paths of sound waves, any electrons' heat and a film's interfaces are left out.", "known_error": "It usually reads low, and it failed its check on changes. For about 35 chalcogenide glasses and films at room temperature, it gave a median of about 0.75 of the measured value, and 0.6 to 1.15 for eight in ten. Most bulk selenides read about 0.7, as did Ge₂Sb₂Te₅, the best-measured film, while one laboratory's films and two Te-rich glasses mostly read high. It followed the changes among bulk Ge–Ga–Se glasses, but among like tellurides it did worse than assuming none. Other temperatures are unchecked, and many such glasses soften or crystallise below 600 K.", "numerical_tests": "In tests on about ten chalcogenide cells, another k-point moved the value at 300 K by up to 4%, and the recommended 500 eV by about 1% at most. Leaving out the Born charges' forces lowered it by 2 to 6%. VASP's force constants, with our own sum, gave 7% more in one cell. Twice the atoms moved GeSe₂'s by −1 ± 3%.", "cautions": ["Some of these results are doubtful; see the notes after them."], "at_300_k_w_per_m_k": 0.152, "its_standard_error_over_the_cells": 0.007, "by_cell_at_300_k_w_per_m_k": {"1": 0.174, "2": 0.12, "3": 0.149, "4": 0.155, "5": 0.153, "6": 0.161}, "thermal_diffusivity_at_300_k_mm2_per_s": 0.129, "by_temperature_w_per_m_k": {"100 K": 0.143, "150 K": 0.148, "200 K": 0.151, "250 K": 0.152, "300 K": 0.152, "400 K": 0.153, "500 K": 0.153, "600 K": 0.153}, "notes_on_the_results": {"cautions": ["In cell 1, some interpolated modes away from Γ are imaginary, and are left out.", "In cell 1, halving or doubling the Gaussian changes the value at 300 K by 16%.", "In cell 1, halving or doubling the Gaussian changes the value at 100 K by 17%."]}}, "minimum_thermal_conductivity": {"method": "Cahill and Pohl's formula, for comparison, with the speeds of sound from Voigt's averages of VASP's r²SCAN+rVV10 elastic constants. For those a learned potential proposed how the ions follow a strain.", "known_error": "It reads high. For about 35 chalcogenides, the value at 300 K was a median 1.3 times the measured one, and 1.1 to 2.1 for eight in ten. Such cells' Young's moduli average about 14% under the measured ones, so the speeds are probably a little low.", "longitudinal_and_transverse_speeds_km_per_s": [2.29, 1.21], "at_300_k_w_per_m_k": 0.25, "at_high_temperature_w_per_m_k": 0.25}, "thermodynamics": {"method": "Our harmonic sums over the same r²SCAN+rVV10 modes of our DFT code, at constant volume.", "known_error": "They weren't checked against measurements. They leave out anharmonicity, expansion, the glass transition and the configurational entropy.", "heat_capacity_j_per_g_k": {"100 K": 0.175, "150 K": 0.192, "200 K": 0.2, "250 K": 0.203, "300 K": 0.205, "400 K": 0.208, "500 K": 0.209, "600 K": 0.209}, "vibrational_entropy_at_300_k_j_per_k_and_mole_of_atoms": 49.3, "zero_point_energy_mev_per_atom": 18.0}, "vibrations": {"method": "Our sums over the same harmonic r²SCAN+rVV10 modes and Allen–Feldman diffusivities of our DFT code, with the cells pooled. A participation ratio is 1 where all atoms share a mode's energy equally.", "known_error": "They weren't checked against measurements. In four cells of various glasses, VASP's wavenumbers agreed within about 5 cm⁻¹ (root mean square). So small a cell describes the lowest band poorly, and overstates a localised mode's participation ratio.", "columns": ["per cent of the modes", "their mean diffusivity in mm²/s", "per cent of the conductivity at 300 K", "their mean participation ratio at Γ", "per cent of the infrared intensity at Γ, by the Born charges of cells 2 and 4"], "by_wavenumber_per_cm": {"0 to 20": [3.4, 0.531, 14.3, 0.4, 2.2], "20 to 40": [12.4, 0.27, 26.5, 0.5, 4.2], "40 to 60": [16.4, 0.185, 23.9, 0.49, 7.6], "60 to 80": [15.9, 0.134, 16.7, 0.46, 11.5], "80 to 100": [10.1, 0.086, 6.7, 0.32, 13.0], "100 to 120": [6.8, 0.06, 3.2, 0.18, 13.7], "120 to 140": [9.2, 0.056, 4.0, 0.23, 19.8], "140 to 160": [10.4, 0.041, 3.2, 0.21, 12.2], "160 to 180": [7.7, 0.022, 1.3, 0.13, 6.1], "180 to 200": [2.4, 0.004, 0.1, 0.05, 1.5], "200 to 220": [2.9, 0.005, 0.1, 0.03, 4.8], "220 to 240": [2.1, 0.003, 0.0, 0.03, 3.1], "240 to 260": [0.3, 0.001, 0.0, 0.02, 0.3]}}, "notes_on_the_results": {"remarks": ["4 of the 6 melts showed Bragg peaks at first, and ended amorphous only when cooled again, faster."]}, "run_times": ["r²SCAN+rVV10 relaxation, perturbation theory and Allen–Feldman sums in our DFT code, 4 runs (100 atoms): 3,083 to 3,183 s each on 16 vCPUs (AMD EPYC).", "r²SCAN+rVV10 relaxation, perturbation theory with a field and Allen–Feldman sums in our DFT code, 2 runs (100 atoms): 3,260 to 3,443 s each on 16 vCPUs (AMD EPYC)."]}